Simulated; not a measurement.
{"formula": "Fe2P5O16", "space_group": "P2/c", "property": "Bader charges", "method": {"name": "r²SCAN+U (U = 2.5 eV on Fe), with Bader's analysis of the density", "program": "our DFT code", "known_error": "In our tests on over 100 crystals, our DFT code's and VASP's mean charges of an element differed by 0.01 e in the median, and by about 0.3 e at most, in perchlorates, where our DFT code's match a calculation with all the electrons."}, "notes": ["Sites are numbered by element in the order of the structure's list, and are given only where an element's atoms differ by 0.05 e or more.", "A Bader charge is not an oxidation state: in a salt it's usually smaller, and in an alloy it also counts how the atoms share the space.", "Our own script averages the atoms' charges, and gives any maximum of the density on a bond between two like atoms of a non-metal or metalloid to those atoms.", "Electrons between the atoms, as in an electride, count as an atom's unless the density has a maximum there.", "The remaining notes are on the crystal's structure and ground state.", "r²SCAN+U can choose the wrong magnetic order, or give one to a crystal that really has none."], "caution": "The crystal's structure or ground state is in some doubt; see the notes after the results.", "structure": {"cell": {"a": 5.028, "b": 6.733, "c": 18.758, "beta": 90.38}, "sites": [["Fe", "4g", 0.2495, 0.1827, 0.4068], ["P", "2e", 0, 0.261, 0.25], ["P", "4g", 0.2408, 0.1278, 0.578], ["P", "4g", 0.261, 0.4623, 0.1312], ["O", "4g", 0.0428, 0.0534, 0.9305], ["O", "4g", 0.0654, 0.3626, 0.0829], ["O", "4g", 0.1473, 0.1431, 0.3048], ["O", "4g", 0.2019, 0.4092, 0.2127], ["O", "4g", 0.2179, 0.3065, 0.6347], ["O", "4g", 0.3437, 0.2152, 0.509], ["O", "4g", 0.425, 0.0212, 0.1122], ["O", "4g", 0.4499, 0.4251, 0.3821]], "relaxed_in": "r²SCAN+U (U = 2.5 eV on Fe)", "starting_structure": "a calculated one from the Materials Project"}, "values": {"mean_charges_e": {"Fe": 2.11, "P": 3.89, "O": -1.48}, "charges_of_unlike_sites_e": {"O1": -1.39, "O2": -1.49, "O3": -1.47, "O4": -1.59, "O5": -1.59, "O6": -1.41, "O7": -1.45, "O8": -1.46}, "mean_basin_volumes_Å3": {"Fe": 7.2, "P": 2.8, "O": 16.1}}, "ground_state": {"method": "r²SCAN+U", "program": "our DFT code", "energy_above_hull_meV_per_atom": 43, "magnetic_order": "ferromagnetic", "kind_of_order_is_decided_in_this_method": false}, "notes_on_the_results": {"notes": ["The basins leave out 10% of the cell, where the density is under 0.001 electrons per bohr³.", "The remaining notes are on the crystal's structure and ground state.", "The magnetic order is undecided, since the lowest states are too close to rank with confidence.", "The ground state's Fermi level lies about 0.2 eV below a gap of about 2.6 eV, with 2 holes between them for every 46 atoms. A functional without exact exchange, or a high symmetry, can spread out a carrier that the real crystal traps.", "The crystal comes out as a metal with its U, which suits insulators: a U favours moments, and an order of charges or orbitals that would open a gap can be missed."]}, "run_times": {"this_property": ["Our DFT code, r²SCAN+U single point with Bader charges (46 atoms, 192 k-points, spin-polarised): 4.4 min on 16 vCPUs (AMD EPYC)."]}}